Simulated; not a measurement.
{"series": "Core levels after adsorption of BCl3 on bare Al₂O₃", "what_changes": "its form and face", "about": "These values are gathered from the members' own records, and the series may have further members that aren't given here. A pair of members is compared in the methods that have both. The methods disagree on it if two put it in opposite orders, each by more than any stated margin, and it's otherwise too close to tell if one is within that margin. Signs are counted likewise. A percentage is null where the mean size is within the margin. Agreement between methods doesn't show that they're right.", "quantities": [{"quantity": "B 1s binding energy from the clean face's vacuum level, in eV", "methods_and_checks": ["Plane-wave PAW DFT in VASP 6.6.1, as the difference of total energies with and without a core hole, corrected on a surface for the hole's periodic images. Each functional takes the same structure, which r²SCAN+rVV10 in our DFT code relaxed, mostly from a learned potential's proposal. Each element's binding energies are tied to one measured line, so the functionals' agreement on their size shows little, and it's their changes between members that test them. The runs have a frozen core, and on our test molecules r²SCAN's 2p shifts of Al, Si, P and S were on average 6 to 7% larger than all-electron PySCF's, by up to 0.6 eV, and some metals' were off by as large a share or more. A small shift whose initial- and final-state parts nearly cancel can be off by a larger one. A member with unlike atoms of an element gives the sort that its note names. Unless the quantity names an element, that atom can be of another element from one member to the next, as the one that binds comes first. Outside metals each face has its own zero, its vacuum level, so a change of binding energy between faces includes that of their potentials, and spectra wouldn't show it as it stands. Members can differ in their site and coverage, and their own records have the known errors."], "members": [{"member": "bare α-Al₂O₃(0001)", "note": "1s of B in BCl3, bonded to 3 Cl, and to O of the surface; its sort is unchecked against measurements", "r²SCAN": 199.2, "HSE06": 199.17, "PBEsol": 199.17}, {"member": "bare amorphous Al₂O₃", "note": "1s of B in BCl3, bonded to 3 Cl, and to O of the surface; its sort is unchecked against measurements", "r²SCAN": 199.18, "HSE06": 199.13, "PBEsol": 199.15}], "agreement": {"margin": 0.1, "all methods": {"on_each_member's_sign": {"agree": 2, "disagree": 0}, "on_each_pair's_order": {"agree": 0, "disagree": 0, "too_close_to_tell": 1}}, "HSE06 against r²SCAN": {"on_each_member's_sign": {"agree": 2, "disagree": 0}, "on_each_pair's_order": {"agree": 0, "disagree": 0, "too_close_to_tell": 1}, "mean_difference": -0.04, "mean_absolute_difference_as_percent_of_the_mean_size": 0.0, "mean_absolute_difference_in_changes_between_members_as_percent_of_their_mean_size": null}, "PBEsol against r²SCAN": {"on_each_member's_sign": {"agree": 2, "disagree": 0}, "on_each_pair's_order": {"agree": 0, "disagree": 0, "too_close_to_tell": 1}, "mean_difference": -0.03, "mean_absolute_difference_as_percent_of_the_mean_size": 0.0, "mean_absolute_difference_in_changes_between_members_as_percent_of_their_mean_size": null}}}, {"quantity": "shift from free BCl3's B bonded to 3 Cl, in eV", "methods_and_checks": ["Plane-wave PAW DFT in VASP 6.6.1, as the difference of total energies with and without a core hole, corrected on a surface for the hole's periodic images. Each functional takes the same structure, which r²SCAN+rVV10 in our DFT code relaxed, mostly from a learned potential's proposal. Each element's binding energies are tied to one measured line, so the functionals' agreement on their size shows little, and it's their changes between members that test them. The runs have a frozen core, and on our test molecules r²SCAN's 2p shifts of Al, Si, P and S were on average 6 to 7% larger than all-electron PySCF's, by up to 0.6 eV, and some metals' were off by as large a share or more. A small shift whose initial- and final-state parts nearly cancel can be off by a larger one. A member with unlike atoms of an element gives the sort that its note names. Unless the quantity names an element, that atom can be of another element from one member to the next, as the one that binds comes first. Outside metals each face has its own zero, its vacuum level, so a change of binding energy between faces includes that of their potentials, and spectra wouldn't show it as it stands. Members can differ in their site and coverage, and their own records have the known errors."], "members": [{"member": "bare α-Al₂O₃(0001)", "note": "1s of B in BCl3, bonded to 3 Cl, and to O of the surface; counted from free BCl3's B bonded to 3 Cl; its sort is unchecked against measurements", "r²SCAN": -0.78, "HSE06": -0.81, "PBEsol": -0.81}, {"member": "bare amorphous Al₂O₃", "note": "1s of B in BCl3, bonded to 3 Cl, and to O of the surface; counted from free BCl3's B bonded to 3 Cl; its sort is unchecked against measurements", "r²SCAN": -0.8, "HSE06": -0.85, "PBEsol": -0.83}], "agreement": {"margin": 0.1, "all methods": {"on_each_member's_sign": {"agree": 2, "disagree": 0}, "on_each_pair's_order": {"agree": 0, "disagree": 0, "too_close_to_tell": 1}}, "HSE06 against r²SCAN": {"on_each_member's_sign": {"agree": 2, "disagree": 0}, "on_each_pair's_order": {"agree": 0, "disagree": 0, "too_close_to_tell": 1}, "mean_difference": -0.04, "mean_absolute_difference_as_percent_of_the_mean_size": 5.1, "mean_absolute_difference_in_changes_between_members_as_percent_of_their_mean_size": null}, "PBEsol against r²SCAN": {"on_each_member's_sign": {"agree": 2, "disagree": 0}, "on_each_pair's_order": {"agree": 0, "disagree": 0, "too_close_to_tell": 1}, "mean_difference": -0.03, "mean_absolute_difference_as_percent_of_the_mean_size": 3.8, "mean_absolute_difference_in_changes_between_members_as_percent_of_their_mean_size": null}}}, {"quantity": "Cl 2p3/2 binding energy from the clean face's vacuum level, in eV", "methods_and_checks": ["Plane-wave PAW DFT in VASP 6.6.1, as the difference of total energies with and without a core hole, corrected on a surface for the hole's periodic images. Each functional takes the same structure, which r²SCAN+rVV10 in our DFT code relaxed, mostly from a learned potential's proposal. Each element's binding energies are tied to one measured line, so the functionals' agreement on their size shows little, and it's their changes between members that test them. The runs have a frozen core, and on our test molecules r²SCAN's 2p shifts of Al, Si, P and S were on average 6 to 7% larger than all-electron PySCF's, by up to 0.6 eV, and some metals' were off by as large a share or more. A small shift whose initial- and final-state parts nearly cancel can be off by a larger one. A member with unlike atoms of an element gives the sort that its note names. Unless the quantity names an element, that atom can be of another element from one member to the next, as the one that binds comes first. Outside metals each face has its own zero, its vacuum level, so a change of binding energy between faces includes that of their potentials, and spectra wouldn't show it as it stands. Members can differ in their site and coverage, and their own records have the known errors."], "members": [{"member": "bare α-Al₂O₃(0001)", "note": "2p3/2 of Cl in BCl3, bonded to B, and to Al of the surface; its sort is unchecked against measurements", "r²SCAN": 205.6, "HSE06": 205.59, "PBEsol": 205.58}, {"member": "bare amorphous Al₂O₃", "note": "2p3/2 of Cl in BCl3, bonded to B, and to Al of the surface; its sort is unchecked against measurements", "r²SCAN": 205.53, "HSE06": 205.54, "PBEsol": 205.5}], "agreement": {"margin": 0.1, "all methods": {"on_each_member's_sign": {"agree": 2, "disagree": 0}, "on_each_pair's_order": {"agree": 0, "disagree": 0, "too_close_to_tell": 1}}, "HSE06 against r²SCAN": {"on_each_member's_sign": {"agree": 2, "disagree": 0}, "on_each_pair's_order": {"agree": 0, "disagree": 0, "too_close_to_tell": 1}, "mean_difference": 0.0, "mean_absolute_difference_as_percent_of_the_mean_size": 0.0, "mean_absolute_difference_in_changes_between_members_as_percent_of_their_mean_size": null}, "PBEsol against r²SCAN": {"on_each_member's_sign": {"agree": 2, "disagree": 0}, "on_each_pair's_order": {"agree": 0, "disagree": 0, "too_close_to_tell": 1}, "mean_difference": -0.025, "mean_absolute_difference_as_percent_of_the_mean_size": 0.0, "mean_absolute_difference_in_changes_between_members_as_percent_of_their_mean_size": null}}}, {"quantity": "shift from free BCl3's Cl bonded to B, in eV", "methods_and_checks": ["Plane-wave PAW DFT in VASP 6.6.1, as the difference of total energies with and without a core hole, corrected on a surface for the hole's periodic images. Each functional takes the same structure, which r²SCAN+rVV10 in our DFT code relaxed, mostly from a learned potential's proposal. Each element's binding energies are tied to one measured line, so the functionals' agreement on their size shows little, and it's their changes between members that test them. The runs have a frozen core, and on our test molecules r²SCAN's 2p shifts of Al, Si, P and S were on average 6 to 7% larger than all-electron PySCF's, by up to 0.6 eV, and some metals' were off by as large a share or more. A small shift whose initial- and final-state parts nearly cancel can be off by a larger one. A member with unlike atoms of an element gives the sort that its note names. Unless the quantity names an element, that atom can be of another element from one member to the next, as the one that binds comes first. Outside metals each face has its own zero, its vacuum level, so a change of binding energy between faces includes that of their potentials, and spectra wouldn't show it as it stands. Members can differ in their site and coverage, and their own records have the known errors."], "members": [{"member": "bare α-Al₂O₃(0001)", "note": "2p3/2 of Cl in BCl3, bonded to B, and to Al of the surface; counted from free BCl3's Cl bonded to B; its sort is unchecked against measurements", "r²SCAN": -1.27, "HSE06": -1.3, "PBEsol": -1.29}, {"member": "bare amorphous Al₂O₃", "note": "2p3/2 of Cl in BCl3, bonded to B, and to Al of the surface; counted from free BCl3's Cl bonded to B; its sort is unchecked against measurements", "r²SCAN": -1.34, "HSE06": -1.35, "PBEsol": -1.36}], "agreement": {"margin": 0.1, "all methods": {"on_each_member's_sign": {"agree": 2, "disagree": 0}, "on_each_pair's_order": {"agree": 0, "disagree": 0, "too_close_to_tell": 1}}, "HSE06 against r²SCAN": {"on_each_member's_sign": {"agree": 2, "disagree": 0}, "on_each_pair's_order": {"agree": 0, "disagree": 0, "too_close_to_tell": 1}, "mean_difference": -0.02, "mean_absolute_difference_as_percent_of_the_mean_size": 1.5, "mean_absolute_difference_in_changes_between_members_as_percent_of_their_mean_size": null}, "PBEsol against r²SCAN": {"on_each_member's_sign": {"agree": 2, "disagree": 0}, "on_each_pair's_order": {"agree": 0, "disagree": 0, "too_close_to_tell": 1}, "mean_difference": -0.02, "mean_absolute_difference_as_percent_of_the_mean_size": 1.5, "mean_absolute_difference_in_changes_between_members_as_percent_of_their_mean_size": null}}}, {"quantity": "shift from the substrate's own line, of a surface atom that the species has changed, in eV", "methods_and_checks": ["Plane-wave PAW DFT in VASP 6.6.1, as the difference of total energies with and without a core hole, corrected on a surface for the hole's periodic images. Each functional takes the same structure, which r²SCAN+rVV10 in our DFT code relaxed, mostly from a learned potential's proposal. Each element's binding energies are tied to one measured line, so the functionals' agreement on their size shows little, and it's their changes between members that test them. The runs have a frozen core, and on our test molecules r²SCAN's 2p shifts of Al, Si, P and S were on average 6 to 7% larger than all-electron PySCF's, by up to 0.6 eV, and some metals' were off by as large a share or more. A small shift whose initial- and final-state parts nearly cancel can be off by a larger one. A member with unlike atoms of an element gives the sort that its note names. Unless the quantity names an element, that atom can be of another element from one member to the next, as the one that binds comes first. Outside metals each face has its own zero, its vacuum level, so a change of binding energy between faces includes that of their potentials, and spectra wouldn't show it as it stands. Members can differ in their site and coverage, and their own records have the known errors."], "members": [{"member": "bare α-Al₂O₃(0001)", "note": "1s of surface O bonded to 2 Al, and to B of the species; its sort is unchecked against measurements", "r²SCAN": 2.19, "HSE06": 2.22, "PBEsol": 2.1}, {"member": "bare amorphous Al₂O₃", "note": "2p3/2 of surface Al bonded to 4 O, and to Cl of the species; its sort is unchecked against measurements", "r²SCAN": 0.93, "HSE06": 0.95, "PBEsol": 0.87}], "agreement": {"margin": 0.1, "all methods": {"on_each_member's_sign": {"agree": 2, "disagree": 0}, "on_each_pair's_order": {"agree": 1, "disagree": 0}}, "HSE06 against r²SCAN": {"on_each_member's_sign": {"agree": 2, "disagree": 0}, "on_each_pair's_order": {"agree": 1, "disagree": 0}, "mean_difference": 0.025, "mean_absolute_difference_as_percent_of_the_mean_size": 1.6, "mean_absolute_difference_in_changes_between_members_as_percent_of_their_mean_size": 0.8}, "PBEsol against r²SCAN": {"on_each_member's_sign": {"agree": 2, "disagree": 0}, "on_each_pair's_order": {"agree": 1, "disagree": 0}, "mean_difference": -0.075, "mean_absolute_difference_as_percent_of_the_mean_size": 4.8, "mean_absolute_difference_in_changes_between_members_as_percent_of_their_mean_size": 2.4}}}]}